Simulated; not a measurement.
{"formula": "YScAgZn", "space_group": "F-43m", "property": "relaxed structure and formation energy", "method": {"name": "r²SCAN", "program": "dft", "known_error": "On alloys and other crystals with few anions or none in our tests, it missed measured formation enthalpies by 0.05 eV per atom and volumes by 1.5% on average. Its competing phases and elements may have used any of our builds. Put on one zero, their energies agreed within 0.13 meV per atom in nine of ten, but about one magnetic run in fifty ended in another state."}, "notes": ["A learned potential took the relaxation's first steps, and DFT finished it. No distortion of lower symmetry was looked for, except any that an order of spins or orbitals brings, so the crystal may be unstable against one.", "The hull is built from a list of measured and predicted phases of these elements, in the same method. Most of those were relaxed by a learned potential and then loosely by DFT, which in a few left the potential's cell as it was.", "In our tests the cohesive energies of 22 transition metals missed by 0.4 eV per atom on average, and a compound carries its elements' errors in proportion.", "The states at the Fermi level are averaged over about 0.1 eV.", "Our list of phases has no other structure of this formula, so none was compared."], "values": {"formation_energy_eV_per_atom": -0.32, "energy_above_hull_meV_per_atom": 46, "cohesive_energy_eV_per_atom": 3.44, "band_gap_eV": 0.0, "states_at_fermi_level_per_eV_per_atom": 0.76, "unenhanced_sommerfeld_coefficient_mJ_per_K2_per_mol_of_atoms": 1.78, "density_g_per_cm3": 5.97, "volume_Å3_per_atom": 21.34, "magnetic_order": "none", "dimensions_of_bonding": 3, "is_polar": false, "nearest_neighbours_Å": {"Sc–Ag": 3.03, "Y–Ag": 3.03, "Y–Zn": 3.03}, "neighbours": {"Y": "4 Ag at 3.03 Å, 4 Zn at 3.03 Å and 6 Sc at 3.49 Å", "Sc": "4 Ag at 3.03 Å, 4 Zn at 3.03 Å and 6 Y at 3.49 Å", "Ag": "4 Y at 3.03 Å, 4 Sc at 3.03 Å and 6 Zn at 3.49 Å", "Zn": "4 Y at 3.03 Å, 4 Sc at 3.03 Å and 6 Ag at 3.49 Å"}, "lowest_mixture_of_other_formulas": [{"formula": "YAg", "space_group": "Pm-3m", "share_of_atoms": 0.5, "formation_energy_eV_per_atom": -0.323, "structure_is_from": "the Materials Project"}, {"formula": "ScZn", "space_group": "Pm-3m", "share_of_atoms": 0.5, "formation_energy_eV_per_atom": -0.407, "structure_is_from": "the Materials Project"}], "energy_above_that_mixture_meV_per_atom": 46}, "structure": {"cell": {"a": 6.99}, "sites": [["Y", "4a", 0, 0, 0], ["Sc", "4b", 0.5, 0.5, 0.5], ["Ag", "4c", 0.25, 0.25, 0.25], ["Zn", "4d", 0.75, 0.75, 0.75]], "relaxed_in": "r²SCAN", "before_relaxation": {"source": "a calculated one from the Alexandria database", "space_group": "F-43m", "cell": {"a": 7.027}, "sites": [["Y", "4a", 0, 0, 0], ["Sc", "4b", 0.5, 0.5, 0.5], ["Ag", "4c", 0.25, 0.25, 0.25], ["Zn", "4d", 0.75, 0.75, 0.75]]}}, "notes_on_the_results": {"notes": ["The formation energy is relative to hcp Y (ferromagnetic in r²SCAN, unlike the real metal; the moments lower that metal by about 40 meV per Y atom), hcp Sc (ferromagnetic in r²SCAN, unlike the real metal; the moments lower that metal by about 40 meV per Sc atom), fcc Ag and hcp Zn.", "No lower state came from starting with parallel or opposed spins."]}, "run_times": {"relaxation_and_ground_state": ["The learned potential PET-MAD, first guess at the structure, which DFT may not use (4 atoms): 13 s on 4 vCPUs (AMD EPYC).", "r²SCAN single point, 9 runs: from 5 s (4 atoms, 8×8×8 k-mesh, light settings) to 23 s (8 atoms, 256 k-points, spin-polarised, light settings) on 4 vCPUs (AMD EPYC), summing to 93 s.", "r²SCAN relaxation, 2 runs (4 atoms, 4 steps): 9 s (432 k-points) and 18 s (14×14×14 k-mesh) on 4 vCPUs (AMD EPYC).", "r²SCAN single point with band energies (4 atoms, 8×8×8 k-mesh, bands at 96 k-points): 12 s on 4 vCPUs (AMD EPYC).", "Together these used 9.7 vCPU-minutes."]}}